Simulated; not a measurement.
{"material": "AlN with B on 12.5% of the cation sites and La on 12.5% of the cation sites, stress-free", "series": ["AlN with 6 B on cation sites and 6 X on cation sites, in a cell of 48 formula units, stress-free: the element X changes", "AlN with n B on cation sites and n La on cation sites, in a cell of 48 formula units, stress-free: the number n changes", "AlN with 6 X on cation sites and 6 La on cation sites, in a cell of 48 formula units, stress-free: the element X changes"], "method": "Plane-wave PAW DFT in our DFT code, with static nuclei, in a neutral periodic cell of 48 formula units, Al36B6La6N48. Structures were searched with the learned potential PET-MAD, which also proposed the steps, and relaxed on r²SCAN+rVV10's forces at the k-point (¼, ¼, ¼). Values in r²SCAN, PBEsol and LDA are each relaxed again in that functional, on its own lattice, and HSE06's are single points on the r²SCAN+rVV10 structures. Energies, gaps and charges are taken on four k-points that include Γ, after a search for lower electronic states, which also tries spin in the main method, and in the others if the gap is narrow. A gap is between the last filled and the first empty level there, a defect's included. The smooth cutoff is centred at 570 eV, or 510 eV in HSE06. The cell's size and c/a are free, and it keeps its hexagonal shape. The cations are in one fixed quasi-random arrangement. Coordinations are Hoppe's effective ones, with their weighted bond lengths. The dopants' and vacancies' sites aren't searched again in the reversed state, so it can differ in energy. Uniform reversal is a climbing elastic band on which the columns of atoms along c are held in step. The atoms are otherwise free. A barrier is its top over the starting state. That top wasn't tested for a second unstable direction, so a lower way may lie beside it. The polarisation is half the charge that a reversal moves along c, by Berry phases. Those phases, and the images' and the reversed state's energies, are at (¼, ¼, ¼). The steepest slope is the field along c at which the band's own path would run downhill throughout. Nothing is relaxed in a field, so it only estimates the intrinsic coercive field. Real films switch by nuclei and moving walls, at lower fields. The free path holds no atoms, and its barrier depends on the cell's size. It was searched with PET-MAD, on which its way between the saddles rests. The other methods have only the saddle that is highest in the main one.", "known_errors": ["The checks against measurements give mean differences, for r²SCAN+rVV10 unless another method is named. Our marks were set beforehand. A value's is in brackets, and changes between compositions or stresses have to be within 50% of their size, with 80% going the right way.", "The polarisation, against the remanent one of AlScN, AlBN, AlYN, AlGdN, GaScN and ZnMgO films: 7% off on 15 values (mark 10%); the changes are 37% off; 6 of 6 go the right way. This met our marks.", "The steepest slope of a uniform reversal's energy against its polarisation, in stress-free cells, against alloy films' coercive fields: 4.0 times as large on 9 values (mark 50%). This missed our marks. In clamped AlScN it's 6 times. Films switch by nuclei and moving walls.", "That slope's relative changes, against those of coercive fields: the changes are 39% off; 12 of 14 go the right way. This met our marks.", "Barriers have no measured values. Other dopants weren't checked, nor the effects of vacancies.", "VASP's r²SCAN+rVV10 differs by 1% on 6 barriers (of 228 meV per formula unit on average).", "In undoped crystals, on 24 barriers (of 409 meV per formula unit on average), the differences from the RPA are 3% for r²SCAN+rVV10, 4% for r²SCAN, 8% for PBEsol, 4% for LDA and 2% for HSE06.", "The free path is searched twice, the second time harder, and the lower sound one is kept. ", "Our DFT code warns that the Berry phases' mesh is coarse, but 2×2×4 k-points changed 7 polarisations by 0.2% at most.", "Another quasi-random arrangement of the dopants changed 12 uniform barriers by 4% on average, and 19 meV per formula unit at most."], "starting_state": {"r²SCAN+rVV10": {"a_A": 3.203, "c_A": 5.044, "c_over_a": 1.575, "mean_u": 0.3797, "least_and_most_buckling_of_a_column_A": [0.28, 0.88], "volume_per_cation_site_A3": 22.41, "by_element": {"Al": {"coordination": 3.9, "bond_A": 1.902, "bader_charge_e": 2.49}, "La": {"coordination": 4.0, "bond_A": 2.352, "bader_charge_e": 1.83}, "B": {"coordination": 3.0, "bond_A": 1.495, "bader_charge_e": 2.26}, "N": {"coordination": 2.8, "bond_A": 1.781, "bader_charge_e": -2.38}}}, "gap_eV": {"r²SCAN+rVV10": 2.75, "HSE06": 3.5}}, "uniform_reversal": {"by the layered hexagonal structure": {"motion": "Each buckled layer flattens, and buckles the other way.", "barrier_meV_per_formula_unit": {"r²SCAN+rVV10": 283.6, "r²SCAN": 288.4, "PBEsol": 247.3, "LDA": 249.5, "HSE06": 282.5}, "polarisation_uC_per_cm2": {"r²SCAN+rVV10": 128.7, "r²SCAN": 128.1, "PBEsol": 128.1, "LDA": 130.5}, "reversed_state's_energy_meV_per_formula_unit": {"r²SCAN+rVV10": -26.6, "r²SCAN": -26.6, "PBEsol": -24.4, "LDA": -24.6}, "no_field": "In r²SCAN+rVV10, r²SCAN, PBEsol and LDA the band takes another way, or is too irregular for one.", "r²SCAN+rVV10": {"anions'_mean_travel_against_the_cations_A": 1.211, "effective_charge_of_an_anion_over_that_travel_e": -2.97, "images": {"charge_switched_uC_per_cm2": [0.0, -0.1, 0.3, 0.8, 1.7, 3.6, 8.9, 14.8, 22.2, 37.6, 59.9, 88.2, 128.6, 133.9, 156.9, 196.0, 223.7, 245.2, 252.9, 257.5], "energy_meV_per_formula_unit": [0.0, 8.9, 16.2, 12.7, 32.2, 59.7, 83.0, 137.4, 189.7, 232.5, 270.1, 283.6, 274.0, 267.4, 278.6, 262.3, 224.1, 94.9, 12.4, -26.6], "largest_force_left_eV_per_A": 0.08}}, "top": {"r²SCAN+rVV10": {"a_A": 3.428, "c_A": 4.295, "c_over_a": 1.253, "mean_u": 0.4625, "least_and_most_buckling_of_a_column_A": [0.03, 0.23], "volume_per_cation_site_A3": 21.85, "by_element": {"Al": {"coordination": 4.0, "bond_A": 1.926, "bader_charge_e": 2.5}, "La": {"coordination": 4.8, "bond_A": 2.419, "bader_charge_e": 1.85}, "B": {"coordination": 2.9, "bond_A": 1.485, "bader_charge_e": 2.21}, "N": {"coordination": 2.9, "bond_A": 1.793, "bader_charge_e": -2.38}}}, "gap_eV": {"r²SCAN+rVV10": 1.88, "HSE06": 2.53}}}}, "lowest_free_path_found": {"search": "PET-MAD relaxed 10 paths, towards 1 reversed state. The one that was kept, by its r²SCAN+rVV10 top, began as the route by the layered hexagonal structure, taken by single columns. It has 24 high summits in PET-MAD, of which r²SCAN+rVV10 refined 1.", "barrier_meV_per_formula_unit": {"r²SCAN+rVV10": 32.8, "r²SCAN": 28.1, "PBEsol": 31.8, "LDA": 36.0, "HSE06": 25.4}, "r²SCAN+rVV10": {"barrier_eV_per_cell": 1.57, "barrier_over_the_lowest_uniform_one": 0.12, "columns_at_the_top": {"under a fifth of the way": 10, "on their way": 1, "over four fifths of the way": 13}}, "top": {"r²SCAN+rVV10": {"a_A": 3.234, "c_A": 5.053, "c_over_a": 1.563, "mean_u": 0.5212, "least_and_most_buckling_of_a_column_A": [-0.9, 0.93], "volume_per_cation_site_A3": 22.89, "by_element": {"Al": {"coordination": 3.8, "bond_A": 1.898, "bader_charge_e": 2.49}, "La": {"coordination": 4.4, "bond_A": 2.379, "bader_charge_e": 1.87}, "B": {"coordination": 3.0, "bond_A": 1.487, "bader_charge_e": 2.25}, "N": {"coordination": 2.7, "bond_A": 1.768, "bader_charge_e": -2.38}}}, "gap_eV": {"r²SCAN+rVV10": 2.68, "HSE06": 3.44}}}, "changes": {"from": "AlN, stress-free", "the barrier to uniform reversal by the layered hexagonal structure, in meV per formula unit": {"r²SCAN+rVV10": 57.4, "r²SCAN": 53.6, "PBEsol": 52.8, "LDA": 55.4, "HSE06": 58.9, "methods_agree_on_the_sign": "yes"}, "the barrier on the lowest free path found, in meV per formula unit": {"r²SCAN+rVV10": -62.2, "r²SCAN": -63.3, "PBEsol": -60.7, "LDA": -60.0, "HSE06": -66.6, "methods_agree_on_the_sign": "yes"}, "the polarisation that reverses by the layered hexagonal structure, in μC/cm²": {"r²SCAN+rVV10": -6.3, "r²SCAN": -6.6, "PBEsol": -5.7, "LDA": -5.5, "methods_agree_on_the_sign": "yes"}}, "r²SCAN+rVV10_structure_at_the_top_by_the_layered_hexagonal_structure": {"cell_A": [[10.283, 0.0, 0.0], [0.0, 11.873, 0.0], [0.0, 0.0, 8.591]], "fractional_positions": {"Al": "0.9847 0.0173 0.9866; 0.1313 0.2460 0.9559; 0.9871 0.1696 0.2284; 0.1700 0.4088 0.2204; 0.9734 0.0092 0.4730; 0.1257 0.2687 0.5026; 0.9680 0.1620 0.7337; 0.1721 0.4128 0.7525; 0.0224 0.5149 0.9681; 0.0236 0.6770 0.2258; 0.1467 0.9303 0.2216; 0.0171 0.5154 0.5059; 0.1436 0.7737 0.4854; 0.0247 0.6840 0.7454; 0.1440 0.9457 0.7224; 0.3079 0.1750 0.2896; 0.5119 0.3891 0.1901; 0.5231 0.2278 0.4773; 0.3364 0.4685 0.9708; 0.5293 0.8705 0.9008; 0.4707 0.9336 0.2472; 0.5286 0.7568 0.5394; 0.4689 0.9833 0.6557; 0.8154 0.2441 0.9743; 0.6604 0.1549 0.2283; 0.6766 0.9790 0.4465; 0.8122 0.2401 0.4909; 0.6673 0.1232 0.7340; 0.9062 0.3832 0.7329; 0.6847 0.4882 0.9448; 0.8661 0.7356 0.9692; 0.8457 0.9103 0.2173; 0.6794 0.4858 0.5379; 0.8455 0.7501 0.5081; 0.6758 0.6655 0.7637; 0.8222 0.9162 0.7517", "La": "0.2469 0.7716 0.9591; 0.4470 0.2031 0.9454; 0.3602 0.6531 0.2459; 0.3793 0.4614 0.5147; 0.8369 0.4306 0.2423; 0.6617 0.6892 0.2205", "B": "0.2697 0.0267 0.9342; 0.2487 0.9889 0.4486; 0.3444 0.1416 0.6206; 0.5020 0.4289 0.8025; 0.4108 0.6628 0.7397; 0.7163 0.0180 0.0343", "N": "0.9868 0.0099 0.2121; 0.1550 0.2434 0.2038; 0.9812 0.1697 0.4600; 0.1515 0.4195 0.4536; 0.9749 0.0065 0.7090; 0.0690 0.2893 0.7167; 0.9736 0.1697 0.9648; 0.1631 0.4062 0.9693; 0.0378 0.5212 0.2006; 0.1756 0.7682 0.2428; 0.0019 0.6721 0.4645; 0.1290 0.9301 0.4416; 0.0340 0.5211 0.7311; 0.1513 0.7917 0.6950; 0.0314 0.6753 0.9630; 0.1515 0.9580 0.9646; 0.3053 0.0127 0.2638; 0.4871 0.2216 0.2309; 0.3062 0.2205 0.4943; 0.5753 0.3705 0.4719; 0.2942 0.0221 0.5927; 0.4858 0.1455 0.6620; 0.2470 0.1393 0.8662; 0.5336 0.3961 0.9667; 0.3454 0.4565 0.1870; 0.4775 0.8053 0.1331; 0.3816 0.6648 0.5658; 0.5176 0.9029 0.4613; 0.3657 0.3915 0.7632; 0.5192 0.7503 0.7706; 0.3557 0.6093 0.8788; 0.3966 0.9717 0.8934; 0.6640 0.9912 0.1979; 0.8160 0.2361 0.2111; 0.6768 0.1345 0.4554; 0.8528 0.4225 0.5196; 0.6483 0.9636 0.7336; 0.8025 0.2281 0.7157; 0.6782 0.1286 0.9712; 0.8455 0.4059 0.9330; 0.6316 0.5022 0.2123; 0.8710 0.7590 0.1962; 0.6849 0.6645 0.5039; 0.8329 0.9060 0.4528; 0.6042 0.5037 0.7360; 0.8511 0.7610 0.7391; 0.7325 0.6362 0.9533; 0.8204 0.9392 0.9814"}}, "run_times": ["one route's r²SCAN+rVV10 relaxations and elastic bands in our DFT code, with starts and steps from PET-MAD (96 atoms): 4,646 s on 8 vCPUs (AMD EPYC 9755).", "a search for paths with PET-MAD, and its r²SCAN+rVV10 saddles in our DFT code, 2 runs (96 atoms): 3,503 to 9,357 s each on 16 vCPUs (AMD EPYC 9755).", "r²SCAN+rVV10 single points in our DFT code, with a search for lower electronic states and Bader charges (96 atoms): 576 s on 8 vCPUs (AMD EPYC 9755).", "the phases, bands and saddle relaxed again in r²SCAN, in our DFT code, with steps from PET-MAD (96 atoms): 2,921 s on 8 vCPUs (AMD EPYC 9755).", "r²SCAN single points in our DFT code, with a search for lower electronic states (96 atoms): 94 s on 8 vCPUs (AMD EPYC 9755).", "the phases, bands and saddle relaxed again in PBEsol, in our DFT code, with steps from PET-MAD (96 atoms): 2,855 s on 8 vCPUs (AMD EPYC 9755).", "PBEsol single points in our DFT code, with a search for lower electronic states (96 atoms): 53 s on 8 vCPUs (AMD EPYC 9755).", "the phases, bands and saddle relaxed again in LDA, in our DFT code, with steps from PET-MAD (96 atoms): 2,401 s on 8 vCPUs (AMD EPYC 9755).", "LDA single points in our DFT code, with a search for lower electronic states (96 atoms): 62 s on 8 vCPUs (AMD EPYC 9755).", "HSE06 single points in our DFT code, with a search for lower electronic states (96 atoms): 25 s on one H100.", "r²SCAN+rVV10 single points in our DFT code, with a search for lower electronic states and Berry phases (96 atoms): 248 s on 8 vCPUs (AMD EPYC 9755).", "r²SCAN single points in our DFT code, with a search for lower electronic states and Berry phases (96 atoms): 315 s on 8 vCPUs (AMD EPYC 9755).", "PBEsol single points in our DFT code, with a search for lower electronic states and Berry phases (96 atoms): 204 s on 8 vCPUs (AMD EPYC 9755).", "LDA single points in our DFT code, with a search for lower electronic states and Berry phases (96 atoms): 256 s on 8 vCPUs (AMD EPYC 9755)."]}